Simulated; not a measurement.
{"formula": "ErBi2O4Br", "space_group": "P4/mmm", "property": "Bader charges", "method": {"name": "r²SCAN, with Bader's analysis of the density", "program": "our DFT code", "known_error": "In our tests on ten compounds of lanthanides with 4f in the core, our DFT code's charge on the lanthanide was 0.03 to 0.08 e higher than VASP's, and no other element's differed by more."}, "notes": ["A Bader charge is not an oxidation state: in a salt it's usually smaller, and in an alloy it also counts how the atoms share the space.", "Our own script averages the atoms' charges, and gives any maximum of the density on a bond between two like atoms of a non-metal or metalloid to those atoms.", "The values leave out spin–orbit coupling.", "The remaining notes are on the crystal's structure and ground state.", "Er is calculated as trivalent, with its 4f electrons held in the core, so their moment and levels are left out. Its PAW file is pslibrary's, regenerated with an added f projector that was set by agreement with VASP.", "The gap in r²SCAN is typically 20 to 30% too narrow, by our tests.", "With spin–orbit coupling a gap in r²SCAN is usually too narrow, so it needn't be nearer the real one than the gap without.", "The ground state's values with spin–orbit coupling are our DFT code's without it, plus the changes that VASP finds in r²SCAN, since our DFT code can't add it with our PAW files that hold 4f electrons in the core."], "caution": "The crystal's structure or ground state is in some doubt; see the notes after the results.", "values": {"mean_charges_e": {"Er": 2.26, "Bi": 1.87, "O": -1.32, "Br": -0.72}, "mean_basin_volumes_Å3": {"Er": 12.3, "Bi": 20.1, "O": 13.1, "Br": 32.6}}, "structure": {"cell": {"a": 3.858, "c": 9.241}, "sites": [["Er", "1a", 0, 0, 0], ["Bi", "2h", 0.5, 0.5, 0.2666], ["O", "4i", 0, 0.5, 0.1464], ["Br", "1b", 0, 0, 0.5]], "relaxed_in": "r²SCAN", "starting_structure": "a measured one from the Crystallography Open Database"}, "ground_state": {"method": "r²SCAN", "program": "our DFT code", "energy_above_hull_meV_per_atom": 0, "magnetic_order_without_4f_moments": "none"}, "notes_on_the_results": {"notes": ["The remaining notes are on the crystal's structure and ground state.", "The ground state's band edges weren't searched for again with spin–orbit coupling, so its gap with that may be too wide."]}, "run_times": {"this_property": ["Our DFT code, r²SCAN single point with Bader charges (8 atoms, 294 k-points): 9 s on 4 vCPUs (AMD EPYC)."]}}